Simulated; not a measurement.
{"formula": "EuGa2O(BO3)2", "space_group": "C2", "property": "band gap", "method": {"name": "HSE06, without phonons or spin–orbit coupling", "program": "our DFT code", "known_error": "In our tests on three rock-salt chalcogenides of divalent europium, HSE06's gap was 1 to 1.5 eV narrower than the measured one, and we have no test on its other compounds."}, "notes": ["With divalent europium this gap depends on the code: VASP's is usually about 0.3 eV narrower than our DFT code's.", "HSE06 with spin–orbit coupling isn't set up here for magnets.", "Coordinates of k are in the reciprocal axes of the conventional cell.", "The remaining notes are on the crystal's structure and ground state.", "r²SCAN can make the volume of a compound of divalent Eu 5% too small.", "r²SCAN can choose the wrong magnetic order in a metal."], "caution": "The crystal's structure or ground state is in some doubt; see the notes after the results.", "structure": {"cell": {"a": 8.515, "b": 4.901, "c": 8.649, "beta": 109.46}, "sites": [["Eu", "2a", 0, 0, 0], ["Ga", "4c", 0.0519, 0.4826, 0.7064], ["B", "4c", 0.2427, 0.9968, 0.7967], ["O", "2b", 0, 0.3859, 0.5], ["O", "4c", 0.1054, 0.836, 0.7765], ["O", "4c", 0.1081, 0.388, 0.1991], ["O", "4c", 0.2308, 0.2689, 0.8343]], "relaxed_in": "r²SCAN", "starting_structure": "a calculated one, made by putting other elements into a structure from the Materials Project or the Crystallography Open Database and relaxing it with the learned potential PET-OMat"}, "values": {"band_gap_eV": 2.03, "gap_type": "direct", "valence_top_at": "Γ", "conduction_bottom_at": "Γ", "least_direct_gap_eV": 2.03, "band_gap_with_spin_orbit_eV": null}, "ground_state": {"method": "r²SCAN", "program": "our DFT code", "energy_above_hull_meV_per_atom": 61, "band_gap_eV": 0.0, "magnetic_order": "ferromagnetic", "kind_of_order_is_decided_in_this_method": false}, "notes_on_the_results": {"notes": ["Both edges belong to the majority spin.", "The valence bands are as high at a point near k = (0.57, 0, −0.43), to within 0.01 eV.", "The structure was relaxed as a metal's, since r²SCAN leaves it no gap.", "The remaining notes are on the crystal's structure and ground state.", "The crystal's relaxation moved far from the starting structure.", "The crystal's relaxation began in space group R32 with 12 atoms in the primitive cell, and didn't keep that symmetry.", "Another structure of this formula, one built by analogy with a form of SrGa₂B₂O₇, in space group Cmcm, lies 37 meV per atom below the crystal.", "Going by its formulas, the lowest mixture of competing phases holds more trivalent Eu than the crystal does. r²SCAN binds that ion too weakly, and so puts the crystal too low against that mixture.", "The magnetic order is undecided, since the lowest states are too close to rank with confidence.", "r²SCAN puts europium's filled 4f states too high, which often closes a gap, and then makes its magnetic order unreliable. In that functional the crystal's electrons nearly fill whole bands, so the real one may well be a semiconductor."]}, "run_times": {"this_property": ["Our DFT code, HSE06 single point with band energies (12 atoms, 98 k-points, bands at 5 k-points, spin-polarised): 46 s on 16 vCPUs (Intel Xeon)."]}}